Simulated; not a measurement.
{"formula": "Ba(BF4)2", "space_group": "R-3m", "property": "dielectric response", "method": {"name": "r²SCAN perturbation theory, at 0 K", "program": "dft", "known_error": "In our tests against measurements, in r²SCAN, electronic permittivities of main-group and closed-shell compounds were typically 4% too high (65 crystals), and static ones under 20 were 4% off (85, mostly measured at room temperature)."}, "notes": ["The indices and the reflectance, at normal incidence, hold well below the gap and above the vibrations, and the polarisability is by Clausius and Mossotti's relation. A single permittivity is a mean over directions, and the single index and the reflectance follow from the mean electronic permittivity. The principal indices are listed lowest first, and the birefringence is their spread.", "Tensors have x along a and y in the plane of a and b, and a Born tensor is that of the atom at its site's listed position, with a row for each direction of the field. An element's sites are numbered in the structure's order.", "The listed frequencies are harmonic, at Γ and transverse, with each degenerate set given once. Stability away from Γ wasn't calculated.", "The remaining notes are on the crystal's structure and ground state.", "The gap of a halide in r²SCAN is typically 25 to 35% too narrow, by our tests."], "caution": "The crystal's structure or ground state is in some doubt; see the notes after the results.", "structure": {"cell": {"a": 5.208, "c": 17.874}, "sites": [["Ba", "3a", 0, 0, 0], ["B", "6c", 0, 0, 0.2298], ["F", "6c", 0, 0, 0.1525], ["F", "18h", 0.1456, 0.8544, 0.2581]], "relaxed_in": "r²SCAN", "starting_structure": "a calculated one from the Alexandria database"}, "values": {"static_permittivity": 6.38, "electronic_permittivity": 2.0, "ionic_permittivity": 4.39, "refractive_index": 1.41, "principal_refractive_indices": [1.408, 1.408, 1.422], "birefringence": 0.015, "reflectance_below_the_gap": 0.029, "electronic_polarisability_Å3_per_formula_unit": 8.32, "static_permittivity_tensor": [[6.88, 0, 0], [0, 6.88, 0], [0, 0, 5.38]], "electronic_permittivity_tensor": [[1.98, 0, 0], [0, 1.98, 0], [0, 0, 2.02]], "born_charges_e": [{"site": "Ba", "mean": 2.65, "tensor": [[2.58, 0, 0], [0, 2.58, 0], [0, 0, 2.79]]}, {"site": "B", "mean": 2.35, "tensor": [[2.23, 0, 0], [0, 2.23, 0], [0, 0, 2.59]]}, {"site": "F1", "mean": -0.94, "tensor": [[-0.56, 0, 0], [0, -0.56, 0], [0, 0, -1.71]]}, {"site": "F2", "mean": -0.91, "tensor": [[-1.05, 0.12, -0.25], [0.12, -0.92, 0.14], [-0.26, 0.15, -0.76]]}], "infrared_active_frequencies_cm-1": [82, 97, 132, 362, 515, 528, 776, 1014, 1107], "permittivity_that_each_adds": [2.29, 0.66, 0.95, 0.01, 0.03, 0.01, 0.0, 0.27, 0.16], "other_optical_frequencies_cm-1": [83, 94, 98, 142, 176, 359, 528, 533, 779, 1040, 1122], "highest_polar_longitudinal_frequency_cm-1": 1233}, "ground_state": {"method": "r²SCAN", "program": "dft", "energy_above_hull_meV_per_atom": 14, "magnetic_order": "none"}, "notes_on_the_results": {"notes": ["Of the 4.39 that the ions add to the mean permittivity, 2.29 comes from the vibration at 82 cm⁻¹ (kinetic energy 63% F and 35% Ba), 0.95 from that at 132 cm⁻¹ (56% Ba and 41% F) and 0.66 from that at 97 cm⁻¹ (76% F and 21% Ba). The polar vibrations' mean frequency, weighted by what each adds and taken over inverse squares, is 97 cm⁻¹.", "The lowest optical vibration's kinetic energy is 63% F and 35% Ba, and the highest one's 81% B and 19% F.", "The structure's symmetry forbids piezoelectricity.", "The remaining notes are on the crystal's structure and ground state.", "The crystal's relaxation began in space group C2/m with 11 atoms in the primitive cell, and ended within 0.03 Å of the higher symmetry of space group R-3m.", "The crystal lies 14 meV per atom above another structure of this formula, a measured one (COD 2016138) in space group C2/m."]}, "run_times": {"this_property": ["r²SCAN DFPT Γ-point phonons, permittivity and Born charges with their ground state (11 atoms, 75 k-points): 2.6 min on 16 vCPUs (Intel Xeon)."]}}